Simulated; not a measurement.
{"formula": "MgCuAs", "space_group": "P4/nmm", "property": "point defect", "of": {"defect": "Dy on Cu's site"}, "method": {"name": "r²SCAN supercell at one k-point, searched from several starting structures in PBEsol, corrected for its size, and set against HSE06's band edges, with the 4f electrons of Dy held in the core, as many as Dy³⁺ has", "program": "VASP 6.6.1, with our DFT code for the band edges and the permittivity, and pydefect 0.10.1 for the correction", "known_error": "This sort of defect wasn't checked systematically, but donors' levels deeper than 0.1 eV were 0.4 eV from measured ones on average, and anion vacancies' 0.6 eV; any level at which the 4f shell of Dy gains or loses an electron is missing, and so is any charge that needs one; formation energies were 0.5 eV off for Schottky and Frenkel pairs, nearly all in halides, and a like calculation of neutral oxygen vacancies was 0.8 eV off."}, "notes": ["Aligned by the mean electrostatic potential, HSE06's valence-band top lies 0.32 eV below r²SCAN's, and its conduction-band bottom 0.18 eV below r²SCAN's, whose gap is 0.10 eV with the supercell's settings. Unless it is said below, a deep level stays put while those edges move, so its depth changes by that edge's shift.", "Only the nearest neighbours are listed, so longer bonds may be left out.", "The remaining notes are on the crystal's structure and ground state.", "A real form can lie above another if it is made at high pressure or temperature. DFT can also misrank two forms, as r²SCAN puts rutile above anatase, and hcp Co above bcc."], "caution": "Some of these results are doubtful; see the notes after them.", "structure": {"origin_choice": 2, "cell": {"a": 3.961, "c": 6.266}, "sites": [["Mg", "2c", 0.25, 0.25, 0.3209], ["Cu", "2a", 0.75, 0.25, 0], ["As", "2c", 0.25, 0.25, 0.7466]], "relaxed_in": "r²SCAN", "starting_structure": "a calculated one from the Materials Project"}, "values": {"host_band_gap_eV": 0.23, "stable_charges": [2, 1, 0], "further_charges_may_be_stable": true, "transition_levels": [{"charges": "+2/+1", "above_valence_band_eV": 0.18, "below_conduction_band_eV": 0.05, "kind": "shallow donor"}, {"charges": "+1/0", "above_valence_band_eV": 0.22, "below_conduction_band_eV": 0.01, "kind": "shallow donor"}], "formation_energy_with_fermi_level_at_valence_band_top_eV": {"+2": 3.91, "+1": 4.1, "0": 4.32}, "formation_energy_with_fermi_level_in_mid_gap_eV": 4.14, "growth_for_these_energies": {"favours_the_defect": "most", "chemical_potentials_from_elements_at_0_K_eV": {"Dy": -3.66, "Cu": 0.0}, "in_equilibrium_with": ["the phases into which the crystal would decompose, in its place", "elemental Cu", "solid Mg₃As₂ from the Materials Project", "solid MgAs₄ from the Materials Project", "solid DyCuAs₂ from the Materials Project"]}}, "ground_state": {"method": "r²SCAN", "program": "our DFT code", "energy_above_hull_meV_per_atom": 22, "magnetic_order": "none"}, "notes_on_the_results": {"notes": ["Charges from +2 to 0 were calculated, in a supercell of 48 atoms whose images lie 10.1 Å apart. There, at one mean-value k-point, away from Γ, VASP relaxed ten defect structures with PBEsol, and then, with r²SCAN, the best at each charge that the defect held. A relaxation stops, often at its first step in the second functional, once it is predicted to gain under 4 meV more in the first or 8 meV in the second, and that gain is counted. One that runs out of steps may have up to 50 meV left. The size correction (after Kumagai and Oba) uses a static permittivity of 22 to 26 by axis, from our DFT code's perturbation theory with r²SCAN. That functional gives this crystal a direct gap of only 0.12 eV, so the permittivity is a rough one, from a coarse k-mesh that avoids the points of high symmetry.", "The level (+2/+1) is shallow: no deeper state of its electron was found by a search that began in PBEsol, and a hydrogen-like model with a calculated band mass of 0.5 free-electron masses binds it by roughly 0.046 eV. The level (+1/0) is shallow: no deeper state of its electron was found by a search that began in PBEsol, and a hydrogen-like model with a calculated band mass of 0.5 free-electron masses binds it by roughly 0.011 eV.", "At a charge of +2, it has 4 As at 2.66 Å, 4 Cu at 2.91 Å and 4 Mg at 3.11 Å, where Cu had 4 As at 2.54 Å, 4 Cu at 2.80 Å and 4 Mg at 2.82 Å.", "These energies put the crystal 22 meV per atom above its competing phases of other formulas, which is within the functional's error, so it is taken as level with them, which narrows the chemical potentials' range or fixes them.", "The 4f electrons of Dy are held in the core, so any band edge, level or trapping that they would bring is left out. No run was made at a negative charge, since the search stops where PBEsol shows no level of the defect's own for more electrons, so such a state isn't ruled out.", "The remaining notes are on the crystal's structure and ground state.", "Another structure of this formula, in space group Pnma, lies 7 meV per atom below the crystal.", "In r²SCAN, a gap as narrow as this crystal's is often half the real one, or less."]}, "run_times": {"this_property": ["Our DFT code, r²SCAN single point (6 atoms, 96 k-points): 6 s on 4 vCPUs (AMD EPYC).", "Our DFT code, HSE06 single point with band energies, 2 runs (6 atoms, 245 k-points, bands at 5 k-points): 74 s to 1.7 min each on 16 vCPUs (AMD EPYC).", "Our DFT code, r²SCAN single point with band energies (6 atoms, 216 k-points, bands at 4 k-points): 7 s on 4 vCPUs (AMD EPYC).", "Our DFT code, r²SCAN DFPT permittivity and Born charges with their ground state (6 atoms, 108 k-points): 3.4 min on 4 vCPUs (AMD EPYC).", "Our DFT code, r²SCAN DFPT Γ-point phonons with their ground state (6 atoms, 108 k-points): 4.2 min on 4 vCPUs (AMD EPYC).", "pydefect, finite-size charge corrections, 6 runs: 2 to 3 s each on 4 vCPUs (AMD EPYC), summing to 14 s.", "Its runs, timed or not, include those on the perfect crystal, and any on an element, but not those behind its hull of competing phases."]}}